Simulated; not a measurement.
{"formula": "BS", "space_group": "P-3m1", "property": "effective masses", "method": {"name": "r²SCAN+rVV10 without spin–orbit coupling or phonons, as the bare bands' conductivity masses, averaged over each edge's carriers at 300 K", "program": "The DFT code and BoltzTraP2 26.3.1", "known_error": "In our tests against HSE06 with spin–orbit coupling, r²SCAN's mean masses were 8% off for the electrons of 12 semiconductors and 13% off for the holes of nine, which were mostly too light."}, "notes": ["A carrier's mass is the harmonic mean over directions.", "The distance to the next band is the least at one k-point, among the states within 0.1 eV of the edge.", "Coordinates of k are in the reciprocal axes of the conventional cell.", "The remaining notes are on the crystal's structure and ground state.", "The gap in r²SCAN+rVV10 is typically 20 to 30% too narrow, by our tests."], "structure": {"cell": {"a": 3.051, "c": 6.908}, "sites": [["B", "2c", 0, 0, 0.1229], ["S", "2d", "1/3", "2/3", 0.2437]], "relaxed_in": "r²SCAN+rVV10", "starting_structure": "a calculated one from the Alexandria database"}, "values": {"electron_mass_mₑ": 0.46, "electron_masses_by_direction_mₑ": {"in the ab plane": 0.37, "along c": 0.99}, "electron_density_of_states_mass_mₑ": 2.5, "effective_density_of_conduction_states_at_300_K_per_cm3": 1e+20, "conduction_bottom_at": "near k = (0.33, 0, 0.13)", "distance_to_the_next_conduction_band_eV": 0.45, "hole_mass_mₑ": 0.62, "hole_masses_by_direction_mₑ": {"in the ab plane": 1.9, "along c": 0.26}, "hole_density_of_states_mass_mₑ": 1.0, "effective_density_of_valence_states_at_300_K_per_cm3": 2.6e+19, "valence_top_at": "A", "distance_to_the_next_valence_band_eV": 1.64}, "measured": ["Measured on BS (R-3m): hole mass 0.93 m_e (in the basal plane, 295 K, micro-ARPES)."], "ground_state": {"method": "r²SCAN+rVV10", "program": "dft", "energy_above_hull_meV_per_atom": 0, "magnetic_order": "none"}, "run_times": {"this_property": ["r²SCAN+rVV10 single point with band energies, 6 runs (4 atoms, 243 k-points): from 4 s (bands at 1 k-point) to 7 s (bands at 320 k-points) on 4 vCPUs (AMD EPYC), summing to 32 s.", "BoltzTraP2, band interpolation and Boltzmann transport (4 atoms, 2 bands, 620 irreducible k-points): 9 s on 4 vCPUs (AMD EPYC).", "Together these used 2.7 vCPU-minutes."]}}